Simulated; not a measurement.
{"formula": "ZrCo", "space_group": "Pm-3m", "property": "surface energy and work function", "of": {"face": "(1 1 1)", "termination": "half a plane of Zr, with Co at 0.93 Å beneath it as cut"}, "method": {"name": "r²SCAN on a slab", "program": "dft", "known_error": "In our r²SCAN tests on four faces of Fe and Ni, work functions were 0.25 to 1.0 eV too low, and Fe's mean surface energy matched measurement; other magnets' are untested."}, "notes": ["Those differ slightly, which adds to the error of any difference between the runs, and can by itself fail a check.", "The slab was started in the crystal's magnetic order, and no other was tried at the face.", "The surface stress is rough: in our test on one face of a metal, it went from 0.8 to 1.9 N/m with the mesh and the thickness.", "The moments are sizes, for each element's outermost atoms, however deep those lie. Each is within a sphere whose radius is about 0.4 of its atom's shortest bond, so a change in that bond at the face changes the value by that alone.", "The cut leaves half of one plane on each side, and a face that ends in a whole plane can have very different values.", "The cut breaks 33.6 Zr–Co (2.78 Å), 16.8 Co–Co (3.21 Å) and 16.8 Zr–Zr (3.21 Å) bonds per nm², for the two new faces together.", "The slab is bare and stoichiometric. A learned potential (PET-OMat) chose its cut and starting positions, from which r²SCAN relaxed it. A reconstruction may have been missed, and no other thickness was tried.", "The remaining notes are on the crystal's structure and ground state.", "r²SCAN can give a metal moments that are too large, or that the real one lacks, and can choose the wrong order."], "values": {"surface_energy_J_per_m2": 2.33, "work_function_eV": 3.16, "tensile_surface_stress_averaged_over_directions_N_per_m": 2.3, "outer_atoms_move_out_from_slab_middle_A": {"Zr": -0.16}, "moment_within_spheres_of_topmost_atoms_μB": {"Co": 1.12}, "their_moment_within_spheres_in_the_crystal_μB": {"Co": 1.5}}, "structure": {"cell": {"a": 3.209}, "sites": [["Zr", "1a", 0, 0, 0], ["Co", "1b", 0.5, 0.5, 0.5]], "relaxed_in": "r²SCAN", "starting_structure": "a measured one from the Crystallography Open Database", "slab": {"atoms": 28, "thickness_A": 13.0, "surface_cell": {"a": 4.54, "b": 7.86, "gamma": 90.0}}}, "ground_state": {"method": "r²SCAN", "program": "dft", "energy_above_hull_meV_per_atom": 0, "magnetic_order": "ferromagnetic"}, "notes_on_the_results": {"notes": ["Another cut of this face gives 2.29 J/m², as the mean of its two sides.", "Another cut of this face gives 2.32 J/m²."]}, "run_times": {"this_property": ["The learned potential PET-OMat, first guess at the structure, which DFT may not use (2 atoms): 8 s on 4 vCPUs (AMD EPYC).", "The learned potential PET-OMat, screening and relaxations of candidate slabs, 3 runs (at most 96 atoms): from 17 s (1 face) to 35 s (7 faces) on 16 vCPUs, summing to 72 s.", "r²SCAN relaxation in a fixed cell (14 atoms, 96 k-points, spin-polarised, cell with vacuum, 5 steps): 4 s on one H100 GPU.", "r²SCAN relaxation in a fixed cell, 4 runs (spin-polarised, cell with vacuum): from 25 s (10 atoms, 144 k-points, 4 steps) to 89 s (28 atoms, 40 k-points, 5 steps) on 16 vCPUs (AMD EPYC), summing to 3.9 min.", "r²SCAN single point, 6 runs (spin-polarised): from 23 s (2 atoms, 6,069 k-points) to 3.6 min (14 atoms, 204 k-points, cell with vacuum) on 4 vCPUs, summing to 10 min.", "r²SCAN single point, 5 runs (spin-polarised, cell with vacuum): from 26 s (14 atoms, 144 k-points) to 1.9 min (28 atoms, 84 k-points) on 16 vCPUs (AMD EPYC), summing to 5.2 min.", "r²SCAN relaxation in a fixed cell, with its SCF unconverged (28 atoms, 40 k-points, spin-polarised, cell with vacuum): 11 min on 16 vCPUs (AMD EPYC).", "r²SCAN relaxation in a fixed cell (28 atoms, 40 k-points, spin-polarised, cell with vacuum, 5 steps): 33 min on 32 vCPUs (AMD EPYC).", "Together these used 24 vCPU-hours and 4 s of an H100.", "These runs were for 6 cuts of its faces together."]}}